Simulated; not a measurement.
{"film": "amorphous In–Ga oxide (In:Ga = 3:1)", "defect": "one H in an oxygen vacancy", "method": "Plane-wave PAW DFT in VASP 6.6.1, with the potentials In_d, Ga_d_GW, Zn, O and H, at 450 eV, in a periodic amorphous cell of about 72 metal atoms, made self-consistent at the one k-point (¼, ¼, ¼). Each run begins with a rough one in PBEsol, which in a charged cell gives a BRMIX warning, as it starts from neutral atoms. Every run is a single point at a structure that r²SCAN relaxed in our DFT code, in a cell that a learned potential had quenched. A defect's structure is a minimum from a search about one site. It needn't be the lowest there, nor its charge the stable one. The cell has one defect for about 100 O, and a uniform background cancels any charge. Its O are matched to the perfect film's by the least movement, which also names any vacant site, and a distance from the defect is from the nearest of that site and its H. r²SCAN and LAK are meta-GGAs, and HSE06 is a screened hybrid. A shift is a core electron's binding energy, as XPS sees it, less its element's mean in the perfect cell. An initial-state shift has no hole, and is that of the depth of r²SCAN's 1s level, for the metals too. A shift with the hole comes from the cost in total energy of taking an electron from one atom's O 1s, In 3d, Ga 2p or Zn 2p shell and out of the cell, while the valence electrons relax, without spin, and the atoms and the other core electrons are held. That cost less the 1s level's depth is set against its mean over eight O, or two atoms of that metal, drawn at random from the perfect cell, and the difference is added to the initial-state shift. A defect's cell is aligned with the perfect one on the levels of the half of the atoms that lie furthest from the defect. The atoms described are any hydroxyl's O, the nearest metal to any H on metal and, where electrons are trapped, the nearby metal or pair of metals whose spheres gain most s electrons in r²SCAN. Beside an H, those must also match the metals that hold the electrons in our DFT code. If that leaves no O or no metal, the most changed one is added, which is that within 4 Å whose 1s level the defect moves most, up or down. In, Ga and Zn count as bonded to O within 2.65, 2.35 and 2.5 Å, and to H within 2.45, 2.2 and 2.25, and H to O within 1.3.", "film's_making": "The film is modelled by 8 cubic, periodic and stoichiometric cells of 180 atoms, with no surface and no hydrogen of their own. A learned potential cooled each from a melt, at 10 K/ps from 1,900 to 700 K, at no pressure. r²SCAN relaxed the cells to zero pressure, though a cube keeps a shear stress of about 1 GPa, and aged them: it put a vacancy (neutral, and +2) or a proton at each O, or a hydride beside each metal atom, relaxed, undid that and relaxed again, and kept any form that was over 0.04 eV lower with no O–O or metal–metal bond. A wider search can still find lower ones. A sputtered or ALD film isn't made so, and its structure may differ.", "known_errors": "An initial-state shift can have the wrong sign beside a defect: in our first 450 or so defects, r²SCAN's hole added 0.4 to 1.0 eV at a hydroxyl, and took 0.3 to 1.0 eV from a metal with trapped electrons, 0.2 ± 0.1 from a hydride's metal and 0.1 ± 0.2 from an O beside a vacancy. Beside a charged defect that was alone, with no free carriers, the shifts would be roughly 0.2 eV higher for each positive charge and lower for each negative one, which can be 100% of them, and that isn't added. The few drawn atoms leave the zero of the shifts with a hole unsure by about 0.04 eV, or 8% of a shift of 0.5 eV. In five defects' cells, a cutoff of 600 eV or four k-points moved r²SCAN's shifts by at most 0.01 eV, or 2% of their mean size. Between gases, such shifts were within about 5% of those of PySCF with all electrons, though each metal had only two or three gases. No larger cell was tried, and no second code has repeated a film.", "lab_check": "Against hydroxyls' measured O 1s shifts in eight crystalline hydroxides and oxyhydroxides, r²SCAN's were 14% (0.16 eV) off on average, mostly too small, which passes our bar of 25%. LAK's and HSE06's were 12% off. In amorphous InGaZnO₄, ZnGa₂O₄ and ZnAl₂O₄, seven separations of O 1s from a metal's line, less the same in that metal's own oxide, were 92% (0.23 eV) off in r²SCAN, which misses that bar, though the sources themselves scatter by 0.1 to 0.3 eV. The shifts of metal–metal bonds in GaSe and InSe had the right sign and were 33% too small, but are too few for a test. No shift at a vacancy or a hydride was checked.", "series": "XPS shifts: single H atoms in oxygen vacancies in amorphous In–Ga oxide (In:Ga = 3:1)", "cell": {"name": "cell 3, site 103", "atoms_with_no_defect": "In54 Ga18 O108", "side_Å": 13.35, "film's_density_g/cm³": 6.51}, "charge": "+1", "hydrogen_is": "H on metal", "metals_about_the_vacant_site_in_the_perfect_film": "In4", "atoms_within_4_Å_of_the_defect_or_described_below,_by_their_numbers_in_this_cell,_xyz_in_Å": "the vacant site: -0.35 -0.35 0.14; H 179: 0.00 0.00 0.00; In 10: 1.70 -0.22 -0.20; In 51: -0.91 0.27 -1.86; O 87: -2.36 0.23 -0.27; In 27: -1.81 0.25 1.83; O 104: -0.36 -1.04 2.46; O 81: -0.55 1.87 1.87; O 152: 1.17 -0.02 -2.54; O 113: 1.39 -2.57 -0.07; O 159: -0.56 2.38 -1.50; O 127: -0.78 -1.93 -2.29; In 14: 0.15 -2.88 1.61; O 111: 2.48 0.87 1.67; O 177: 2.60 1.76 -0.82; Ga 57: -3.51 -1.19 0.03; In 39: -1.16 3.19 0.41; O 124: -3.23 -1.41 1.80; O 166: -1.09 -3.84 0.22; In 45: 0.22 -3.64 -1.52; O 106: 3.63 -0.91 -0.43; In 37: 1.35 2.46 2.56; Ga 54: 2.50 1.24 -2.63; O 174: 2.16 -2.19 2.56", "atoms": [{"line": "O 1s of atom 113", "is": "the most changed O within 4 Å", "neighbours_(and_how_many_O_each_metal_has)": "In at 2.11 Å (5 O), In at 2.16 Å (5 O), In at 2.25 Å (5 O), In at 2.37 Å (5 O)", "from_the_defect_Å": 2.83, "in_the_perfect_film": "In at 2.15 Å (5 O), In at 2.19 Å (6 O), In at 2.24 Å (5 O), In at 2.36 Å (6 O)", "moved_from_there_Å": 0.2, "initial-state_shift_in_r²SCAN_eV": 0.22, "of_which_the_change_from_the_perfect_film_eV": 0.37, "shift_with_the_hole_eV": {"r²SCAN": 0.03, "LAK": 0.03, "HSE06": 0.02}}, {"line": "In 3d of atom 10", "is": "the nearest metal to an H on metal", "neighbours": "O at 2.06, 2.26, 2.30, 2.37 and 2.40 Å; H at 1.73 Å; nearest metal Ga at 2.94 Å", "from_the_defect_Å": 1.73, "in_the_perfect_film": "O at 2.03, 2.06, 2.21, 2.31, 2.33 and 2.36 Å; nearest metal Ga at 2.93 Å", "moved_from_there_Å": 0.08, "initial-state_shift_in_r²SCAN_eV": 0.64, "of_which_the_change_from_the_perfect_film_eV": 0.5, "shift_with_the_hole_eV": {"r²SCAN": 0.4, "LAK": 0.42, "HSE06": 0.39}}], "other_atoms_within_4_Å": {"columns": "the atom (and its neighbours), its distance from the defect in Å, its initial-state shift in r²SCAN, and the change in that from the perfect film, in eV", "rows": ["In 51 (5 O and 1 H, was 5 O) 2.09 0.26 0.02", "O 87 (In2Ga, was In3Ga) 2.13 0.22 0.18", "In 27 (5 O, was 6 O) 2.31 -0.48 0.30", "O 104 (In2Ga, was In3Ga) 2.42 -0.21 0.07", "O 81 (In3) 2.70 -0.38 0.10", "O 152 (In3Ga) 2.79 0.29 0.07", "O 159 (In4) 2.87 0.22 0.03", "O 127 (In3) 2.93 -0.15 0.15", "In 14 (5 O, was 6 O) 2.97 0.10 0.15", "O 111 (In4) 3.11 0.59 0.08", "O 177 (In3Ga) 3.25 0.34 0.22", "Ga 57 (4 O, was 5 O) 3.27 0.11 -0.11", "In 39 (5 O, was 6 O) 3.42 0.27 0.15", "O 124 (In2Ga) 3.49 -0.29 0.09", "O 166 (In2Ga) 3.56 -0.07 0.22", "In 45 (5 O) 3.72 0.42 0.30", "O 106 (In3) 3.76 0.14 0.24", "In 37 (6 O) 3.80 0.39 0.20", "Ga 54 (4 O) 3.84 0.09 0.07", "O 174 (In4, was In3) 3.94 -0.16 0.20"]}, "initial-state_shifts_in_r²SCAN_of_the_cell's_107_O": {"mean_change_from_the_perfect_film_of_the_13_within_4_Å_eV": 0.16, "greatest_eV": {"here": 0.85, "at_the_same_sites_in_the_perfect_film": 0.73}, "number_over_+0.8_eV": {"here": 1, "at_the_same_sites_in_the_perfect_film": 0}}, "rough_addition_to_the_shifts_beside_the_defect_if_it_were_alone,_with_no_background_or_free_carriers,_as_a_point_charge_in_the_film's_calculated_static_permittivity_eV": 0.17, "mean_seconds_for_one_hole_on_16_vCPUs,_with_the_last_two_starting_from_r²SCAN's_orbitals": {"the start in PBEsol": 288, "r²SCAN": 403, "LAK": 528, "HSE06": 2574}, "run_times": ["r²SCAN ground state, with core levels and field gradients, in VASP, 2 runs (180 atoms): 638 to 660 s each on 16 vCPUs (AMD EPYC, Intel Xeon).", "single points with a core hole in r²SCAN, then LAK, then HSE06, in VASP, 2 runs (180 atoms): 3,514 to 4,074 s each on 16 vCPUs (AMD EPYC, Intel Xeon).", "LAK ground state, with core levels and field gradients, in VASP (180 atoms): 863 s on 16 vCPUs (Intel Xeon).", "HSE06 ground state, with core levels and field gradients, in VASP (180 atoms): 3,286 s on 16 vCPUs (AMD EPYC)."]}